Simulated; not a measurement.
{"series": "Permittivity and gap: perovskite SrMO₃, as a (110) film at +2% biaxial strain", "what_changes": "M", "about": "These values are gathered from the members' own records, and the series may have further members that aren't given here. A pair of members is compared in the methods that have both. The methods disagree on it if two put it in opposite orders, each by more than any stated margin, and it's otherwise too close to tell if one is within that margin. Signs are counted likewise. A percentage is null where the mean size is within the margin. Agreement between methods doesn't show that they're right.", "quantities": [{"quantity": "1000 over the static permittivity normal to the film", "methods_and_checks": [{"for": ["Hf", "Sn", "Zr"], "about": "DFT in VASP at 0 K, in small ordered cells, from structures that the learned potential PET-MAD proposed. Each functional has its own relaxations. A ferroelectric cell's permittivity is that of one frozen domain. So a dopant or strain that makes it more polar can lower it here, and yet raise it at room temperature, by bringing the Curie point nearer. No such permittivity has a check against measurements. Of the checks against measurements that bear on such cells, r²SCAN+rVV10 passed 2 and missed 1, as the members' records say."}, {"for": ["Ti"], "about": "DFT in VASP at 0 K, in small ordered cells, from structures that the learned potential PET-MAD proposed. Each functional has its own relaxations. A ferroelectric cell's permittivity is that of one frozen domain. So a dopant or strain that makes it more polar can lower it here, and yet raise it at room temperature, by bringing the Curie point nearer. No such permittivity has a check against measurements. Of the checks against measurements that bear on such cells, r²SCAN+rVV10 passed 2 and missed 3, as the members' records say. Undoped SrTiO₃ is slightly ferroelectric here in r²SCAN+rVV10 and PBEsol, but not in the LDA, so a change that undoes this can raise its permittivity. The real crystal isn't polar even when cold, because of its ions' quantum motion, which is left out here."}], "members": [{"member": "Hf", "r²SCAN+rVV10": 37.5, "PBEsol": 34.2, "LDA": 36.5}, {"member": "Sn", "r²SCAN+rVV10": 64.7, "PBEsol": 60.6, "LDA": 64.2}, {"member": "Ti", "note": "By formal charges, its ions' shifts give a polarisation in µC/cm² of 21.2 in r²SCAN+rVV10, 23.7 in PBEsol and 16.1 in the LDA. In the LDA a direction is too flat to resolve, so the value may be as low as 0. Its own record lists a doubt.", "r²SCAN+rVV10": 8.5, "PBEsol": 10.1, "LDA": 4.8}, {"member": "Zr", "r²SCAN+rVV10": 29.7, "PBEsol": 27.0, "LDA": 30.3}], "agreement": {"margin": 0.6, "all methods": {"on_each_member's_sign": {"agree": 4, "disagree": 0}, "on_each_pair's_order": {"agree": 6, "disagree": 0}}, "PBEsol against r²SCAN+rVV10": {"on_each_member's_sign": {"agree": 4, "disagree": 0}, "on_each_pair's_order": {"agree": 6, "disagree": 0}, "mean_difference": -2.12, "mean_absolute_difference_as_percent_of_the_mean_size": 8.3, "mean_absolute_difference_in_changes_between_members_as_percent_of_their_mean_size": 10.0}, "LDA against r²SCAN+rVV10": {"on_each_member's_sign": {"agree": 4, "disagree": 0}, "on_each_pair's_order": {"agree": 6, "disagree": 0}, "mean_difference": -1.15, "mean_absolute_difference_as_percent_of_the_mean_size": 4.1, "mean_absolute_difference_in_changes_between_members_as_percent_of_their_mean_size": 7.6}}}, {"quantity": "1000 over the mean static permittivity", "methods_and_checks": [{"for": ["Hf", "Sn", "Zr"], "about": "DFT in VASP at 0 K, in small ordered cells, from structures that the learned potential PET-MAD proposed. Each functional has its own relaxations. A ferroelectric cell's permittivity is that of one frozen domain. So a dopant or strain that makes it more polar can lower it here, and yet raise it at room temperature, by bringing the Curie point nearer. No such permittivity has a check against measurements. Of the checks against measurements that bear on such cells, r²SCAN+rVV10 passed 2 and missed 1, as the members' records say."}, {"for": ["Ti"], "about": "DFT in VASP at 0 K, in small ordered cells, from structures that the learned potential PET-MAD proposed. Each functional has its own relaxations. A ferroelectric cell's permittivity is that of one frozen domain. So a dopant or strain that makes it more polar can lower it here, and yet raise it at room temperature, by bringing the Curie point nearer. No such permittivity has a check against measurements. Of the checks against measurements that bear on such cells, r²SCAN+rVV10 passed 2 and missed 3, as the members' records say. Undoped SrTiO₃ is slightly ferroelectric here in r²SCAN+rVV10 and PBEsol, but not in the LDA, so a change that undoes this can raise its permittivity. The real crystal isn't polar even when cold, because of its ions' quantum motion, which is left out here."}], "members": [{"member": "Hf", "r²SCAN+rVV10": 31.4, "PBEsol": 28.2, "LDA": 30.9}, {"member": "Sn", "r²SCAN+rVV10": 58.5, "PBEsol": 54.8, "LDA": 58.8}, {"member": "Ti", "note": "By formal charges, its ions' shifts give a polarisation in µC/cm² of 21.2 in r²SCAN+rVV10, 23.7 in PBEsol and 16.1 in the LDA. Its own record lists a doubt.", "r²SCAN+rVV10": 8.7, "PBEsol": 10.2, "LDA": 5.0}, {"member": "Zr", "r²SCAN+rVV10": 24.3, "PBEsol": 21.6, "LDA": 25.4}], "agreement": {"margin": 0.6, "all methods": {"on_each_member's_sign": {"agree": 4, "disagree": 0}, "on_each_pair's_order": {"agree": 6, "disagree": 0}}, "PBEsol against r²SCAN+rVV10": {"on_each_member's_sign": {"agree": 4, "disagree": 0}, "on_each_pair's_order": {"agree": 6, "disagree": 0}, "mean_difference": -2.03, "mean_absolute_difference_as_percent_of_the_mean_size": 9.0, "mean_absolute_difference_in_changes_between_members_as_percent_of_their_mean_size": 10.3}, "LDA against r²SCAN+rVV10": {"on_each_member's_sign": {"agree": 4, "disagree": 0}, "on_each_pair's_order": {"agree": 6, "disagree": 0}, "mean_difference": -0.7, "mean_absolute_difference_as_percent_of_the_mean_size": 4.6, "mean_absolute_difference_in_changes_between_members_as_percent_of_their_mean_size": 9.7}}}, {"quantity": "the permittivity between fields of ±1 MV/cm normal to the film", "methods_and_checks": [{"for": ["Hf", "Sn", "Zr"], "about": "DFT in VASP at 0 K, in small ordered cells, from structures that the learned potential PET-MAD proposed. Each functional has its own relaxations. For such cells it has no check against measurements."}, {"for": ["Ti"], "about": "DFT in VASP at 0 K, in small ordered cells, from structures that the learned potential PET-MAD proposed. Each functional has its own relaxations. Of the checks against measurements that bear on such cells, r²SCAN+rVV10 passed none and missed 1, as the members' records say."}], "members": [{"member": "Hf", "r²SCAN+rVV10": 26.7, "PBEsol": 29.2, "LDA": 27.5}, {"member": "Sn", "r²SCAN+rVV10": 15.6, "PBEsol": 16.4, "LDA": 15.5}, {"member": "Ti", "note": "The field switches it in every functional. Its own record lists a doubt.", "r²SCAN+rVV10": 251.0, "PBEsol": 282.0, "LDA": 230.0}, {"member": "Zr", "r²SCAN+rVV10": 33.6, "PBEsol": 37.1, "LDA": 33.6}], "agreement": {"margin": 6.9, "all methods": {"on_each_member's_sign": {"agree": 4, "disagree": 0}, "on_each_pair's_order": {"agree": 5, "disagree": 0, "too_close_to_tell": 1}}, "PBEsol against r²SCAN+rVV10": {"on_each_member's_sign": {"agree": 4, "disagree": 0}, "on_each_pair's_order": {"agree": 5, "disagree": 0, "too_close_to_tell": 1}, "mean_difference": 9.45, "mean_absolute_difference_as_percent_of_the_mean_size": 11.6, "mean_absolute_difference_in_changes_between_members_as_percent_of_their_mean_size": 12.8}, "LDA against r²SCAN+rVV10": {"on_each_member's_sign": {"agree": 4, "disagree": 0}, "on_each_pair's_order": {"agree": 5, "disagree": 0, "too_close_to_tell": 1}, "mean_difference": -5.07, "mean_absolute_difference_as_percent_of_the_mean_size": 6.7, "mean_absolute_difference_in_changes_between_members_as_percent_of_their_mean_size": 9.2}}}, {"quantity": "the gap, in eV", "methods_and_checks": ["DFT in VASP at 0 K, in small ordered cells, from structures that the learned potential PET-MAD proposed. Each functional has its own relaxations, but for the hybrids and any G₀W₀, which are on the r²SCAN+rVV10 structures. Of the checks against measurements that bear on such cells, HSE06 passed 1 and missed none, as the members' records say."], "members": [{"member": "Hf", "r²SCAN+rVV10": 4.57, "PBEsol": 4.02, "LDA": 3.99, "HSE06": 5.64, "dielectric-dependent hybrid": 6.17}, {"member": "Sn", "r²SCAN+rVV10": 2.42, "PBEsol": 1.81, "LDA": 2.06, "HSE06": 3.36, "dielectric-dependent hybrid": 3.82}, {"member": "Ti", "note": "Its own record lists a doubt.", "r²SCAN+rVV10": 2.55, "PBEsol": 2.26, "LDA": 2.1, "HSE06": 3.68, "dielectric-dependent hybrid": 3.68}, {"member": "Zr", "r²SCAN+rVV10": 4.14, "PBEsol": 3.61, "LDA": 3.64, "HSE06": 5.19, "dielectric-dependent hybrid": 5.61}], "agreement": {"margin": 0.02, "all methods": {"on_each_member's_sign": {"agree": 4, "disagree": 0}, "on_each_pair's_order": {"agree": 5, "disagree": 1}}, "PBEsol against r²SCAN+rVV10": {"on_each_member's_sign": {"agree": 4, "disagree": 0}, "on_each_pair's_order": {"agree": 6, "disagree": 0}, "mean_difference": -0.495, "mean_absolute_difference_as_percent_of_the_mean_size": 14.5, "mean_absolute_difference_in_changes_between_members_as_percent_of_their_mean_size": 12.2}, "LDA against r²SCAN+rVV10": {"on_each_member's_sign": {"agree": 4, "disagree": 0}, "on_each_pair's_order": {"agree": 6, "disagree": 0}, "mean_difference": -0.472, "mean_absolute_difference_as_percent_of_the_mean_size": 13.8, "mean_absolute_difference_in_changes_between_members_as_percent_of_their_mean_size": 8.8}, "HSE06 against r²SCAN+rVV10": {"on_each_member's_sign": {"agree": 4, "disagree": 0}, "on_each_pair's_order": {"agree": 6, "disagree": 0}, "mean_difference": 1.05, "mean_absolute_difference_as_percent_of_the_mean_size": 30.6, "mean_absolute_difference_in_changes_between_members_as_percent_of_their_mean_size": 7.3}, "dielectric-dependent hybrid against r²SCAN+rVV10": {"on_each_member's_sign": {"agree": 4, "disagree": 0}, "on_each_pair's_order": {"agree": 5, "disagree": 1}, "mean_difference": 1.4, "mean_absolute_difference_as_percent_of_the_mean_size": 40.9, "mean_absolute_difference_in_changes_between_members_as_percent_of_their_mean_size": 18.4}}}]}